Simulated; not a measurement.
{"formula": "SrS", "space_group": "Fm-3m", "property": "Raman spectrum", "method": {"name": "harmonic modes at Γ, from force constants by displacements in r²SCAN+rVV10, and Born charges by perturbation theory in r²SCAN", "program": "The DFT code, with our own scripts for the modes and their symmetries", "known_error": "In our tests on 40 insulators, half of 110 measured Raman lines were met within 1.4%, and nine in ten within 7%."}, "notes": ["The remaining notes are on the crystal's structure and ground state.", "The gap in r²SCAN+rVV10 is typically 20 to 30% too narrow, by our tests."], "values": {"lines_allowed_by_symmetry": 0, "strongest_line_cm-1": null, "strongest_line_percent_of_area": null, "strongest_line_efficiency_1e-9_per_cm_per_sr": 0, "total_efficiency_1e-9_per_cm_per_sr": 0, "lines": [], "optical_modes_by_where_symmetry_allows_them": {"infrared": "T1u"}, "mean_electronic_permittivity": 4.3}, "measured": ["Measured: electronic permittivity 4.36 (rock-salt).", "Measured: electronic permittivity 4.4 (rock-salt)."], "structure": {"cell": {"a": 6.016}, "sites": [["Sr", "4a", 0, 0, 0], ["S", "4b", 0.5, 0.5, 0.5]], "relaxed_in": "r²SCAN+rVV10", "starting_structure": "a measured one from the Crystallography Open Database"}, "ground_state": {"method": "r²SCAN+rVV10", "program": "dft", "energy_above_hull_meV_per_atom": 0, "magnetic_order": "none"}, "notes_on_the_results": {"notes": ["There is no first-order Raman line. Weaker scattering by pairs of phonons isn't calculated.", "A separate calculation of its harmonic spectrum, by frozen waves, found no imaginary mode at its own wavevectors."]}, "run_times": {"this_property": ["r²SCAN+rVV10 finite-difference Γ-point phonons with their ground state (2 atoms, 6×6×6 k-mesh): 9 s on 4 vCPUs (AMD EPYC).", "r²SCAN DFPT permittivity and Born charges with their ground state (2 atoms, 6×6×6 k-mesh, further k-points of its own for the field's response): 5 s on 4 vCPUs (AMD EPYC).", "Together these used 56 vCPU-seconds."]}}